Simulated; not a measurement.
{"formula": "Sr4YbF10", "space_group": "I4/mmm", "property": "orbital make-up of the electronic states", "method": {"name": "r²SCAN, with Löwdin's projections of the states", "program": "our DFT code", "known_error": "In our tests on 61 crystals, our DFT code and VASP agreed within 0.05 eV on a centre and 1 point on a share nine times in ten, but another choice of orbitals often changes a share by 10 to 60% of itself, and typically moves a centre by 0.1 eV, or by 0.3 for an early metal's d and 0.7 for a metal's p."}, "notes": ["Our DFT code projects the states on free atoms' orbitals, made orthogonal by Löwdin's method, and our own script averages over energy, so counts and shares are approximate.", "A shell's centre is the mean energy of the middle 80% of its filled states, over all its element's atoms, and its marks are the means around their 10% and 90% points. Its count includes its share of the bonds, so a formally empty shell has one too.", "What a shell has below the lowest energy that is counted, as in the 2s bands of N, O and F, is left out, so its count can be short.", "Energies are from the Fermi level, and states are counted down to −12 eV. A shell may have gaps between its marks, so its centre is a mean and needn't be a level. Weight in a distant band can pull a mark far out, and the centre too.", "Densities of states are of both spins, and are converged to about 5%, except beside narrow peaks and in dips. Those at the Fermi level are averaged over about 0.1 eV, so beside a steep edge they take in its tail.", "The rest of the states lies in shells that aren't named, such as most elements' outer s, or in no orbital, as between the atoms. Most metals' empty p shells aren't projected on, so their neighbours' counts and shares take in part of that weight.", "The empty d shell of Sr is projected on for the shares, and not for the counts.", "The d shells of Sr and Yb are wide enough to take in part of the neighbours' states, so their weight in the filled states and at the Fermi level can be too high.", "These states are calculated without spin–orbit coupling, which would split Yb 4f.", "The remaining notes are on the crystal's structure and ground state.", "r²SCAN binds trivalent Yb too weakly, by about 0.6 eV for each Yb atom beyond its usual error, and divalent YbCl₂ by 0.4, in our tests against measurement."], "caution": "The crystal's structure or ground state is in some doubt; see the notes after the results.", "structure": {"cell": {"a": 4.056, "c": 28.747}, "sites": [["Sr", "4e", 0, 0, 0.1993], ["Sr", "4e", 0, 0, 0.4021], ["Yb", "2a", 0, 0, 0], ["F", "4d", 0, 0.5, 0.25], ["F", "8g", 0, 0.5, 0.0471], ["F", "8g", 0, 0.5, 0.1485]], "relaxed_in": "r²SCAN", "starting_structure": "a guess, made by putting other elements into another crystal's structure, and relaxing or resizing it with learned potentials"}, "values": {"filled_shells": {"Yb 5d": {"electrons_per_atom": 0.6, "centre_eV": -8.96, "lower_mark_eV": -9.4, "upper_mark_eV": -8.2}, "Yb 4f": {"electrons_per_atom": 13.9, "centre_eV": -0.12, "lower_mark_eV": -0.2, "upper_mark_eV": -0.1}, "F 2p": {"electrons_per_atom": 5.7, "centre_eV": -8.36, "lower_mark_eV": -9.1, "upper_mark_eV": -7.7}}, "states_at_the_fermi_level_per_eV_per_atom": null, "mean_states_per_eV_per_atom_in_ranges_from_the_fermi_level": {"−1.5 to 0 eV": 0.62, "−0.3 to 0 eV": 3.11, "0 to 0.3 eV": 0.023, "0 to 1.5 eV": null}, "shares_at_the_fermi_level_percent": {"Yb 4f": 99, "the rest": 1}, "states_at_the_fermi_level_per_eV_per_atom_of_its_element": null}, "ground_state": {"method": "r²SCAN", "program": "our DFT code", "energy_above_hull_meV_per_atom": 5, "magnetic_order": "none"}, "notes_on_the_results": {"notes": ["No value is given for the states at the Fermi level, since the states vary too steeply with energy there for an average to describe them.", "No value is given for the mean density of states from 0 to 1.5 eV, since the k-mesh may be too coarse for it.", "Within 1.5 eV of the Fermi level the density of states, per eV and atom and averaged over about 0.1 eV, is highest (4.23) at −0.15 eV. It stays above half of that from −0.23 to −0.03 eV. Unaveraged, it is under 0.002, as in a gap or a very light band, from about −7.52 to −0.22 eV.", "The remaining notes are on the crystal's structure and ground state.", "r²SCAN puts ytterbium's filled 4f states too high, which often closes a gap. In that functional the crystal's electrons nearly fill whole bands, so the real one may well be a semiconductor."]}, "run_times": {"this_property": ["Our DFT code, r²SCAN single point with density of states, 2 runs (15 atoms, 9×9×9 k-mesh, 16×16×16 k-mesh for the density of states): 28 s to 1.7 min each on 16 vCPUs.", "Of these, the runs added for the analysis of the shells (methods run: r²SCAN) used 7.5 vCPU-minutes.", "Of these, the runs added for the analysis of the Fermi level (methods run: r²SCAN) used 27 vCPU-minutes.", "A calculation may also rest on runs that weren't added for it."]}}